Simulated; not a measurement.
{"formula": "CrW3O12", "space_group": "P1", "property": "band gap", "method": {"name": "HSE06, without phonons or spin–orbit coupling, but for the values that name the coupling", "program": "dft", "known_error": "We have no test on chromates, and in our tests on 35 oxides of other early transition metals with wide gaps, HSE06 lay 1.0 eV above the measured edge of absorption on average."}, "notes": ["The chromate ion also absorbs light below this gap, by an excitation within the ion, so the gap is no edge of absorption.", "The change that spin–orbit coupling makes to the gap is from HSE06 made self-consistent with it.", "Coordinates of k are in the reciprocal axes of the conventional cell."], "values": {"band_gap_eV": 3.0, "gap_type": "direct", "valence_top_at": "Γ", "conduction_bottom_at": "Γ", "least_direct_gap_eV": 3.0, "band_gap_with_spin_orbit_eV": 2.98, "least_direct_gap_with_spin_orbit_eV": 2.98}, "structure": {"cell": {"a": 5.226, "b": 5.381, "c": 7.284, "alpha": 88.44, "beta": 89.94, "gamma": 90.11}, "sites": [["Cr", "1a", 0, 0, 0], ["W", "1a", 0.0127, 0.1208, 0.4999], ["W", "1a", 0.4882, 0.5011, 0.03], ["W", "1a", 0.4954, 0.623, 0.5312], ["O", "1a", 0.0766, 0.0767, 0.2668], ["O", "1a", 0.2016, 0.3456, 0.9892], ["O", "1a", 0.2163, 0.8072, 0.5711], ["O", "1a", 0.2714, 0.8592, 0.9802], ["O", "1a", 0.2862, 0.3048, 0.5644], ["O", "1a", 0.4299, 0.5905, 0.2765], ["O", "1a", 0.5778, 0.5771, 0.7829], ["O", "1a", 0.7022, 0.2602, 0.0708], ["O", "1a", 0.7228, 0.8685, 0.4945], ["O", "1a", 0.783, 0.3665, 0.4892], ["O", "1a", 0.8049, 0.7802, 0.064], ["O", "1a", 0.9179, 0.0669, 0.7876]], "relaxed_in": "r²SCAN", "starting_structure": "a calculated one from the Alexandria database"}, "ground_state": {"method": "r²SCAN", "program": "dft", "energy_above_hull_meV_per_atom": 60, "band_gap_eV": 2.0, "band_gap_with_spin_orbit_eV": 1.97, "magnetic_order": "none"}, "notes_on_the_results": {"notes": ["The conduction bands are as low at a point near k = (0.49, −0.46, 0.04), to within 0.01 eV."]}, "run_times": {"this_property": ["HSE06 single point with band energies, 2 runs (16 atoms): 19 s (24 k-points, bands at 2 k-points) and 32 s (48 k-points, bands at 8 k-points) on 16 vCPUs (AMD EPYC).", "HSE06+SOC single point with band energies (16 atoms, 24 k-points, bands at 2 k-points): 2.6 min on 16 vCPUs (AMD EPYC).", "Together these used 55 vCPU-minutes."]}}